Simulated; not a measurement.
{"formula": "PbYb2AlF9", "space_group": "P-1", "property": "magnetic ground state among collinear orders", "method": {"name": "r²SCAN", "program": "dft", "known_error": "On compounds of Ce, Yb and the actinides in our tests, it told rightly whether a magnet has a net moment or is an antiferromagnet in 29 of 41, and gave moments to 30 of 43 that have no magnetic order. Its competing phases and elements may have used any of our builds. Put on one zero, their energies agreed within 0.13 meV per atom in nine of ten, but about one magnetic run in fifty ended in another state."}, "notes": ["The moments are spins alone, and a site's is that within a sphere whose radius is about 0.4 of its atom's shortest bond.", "A label such as Yb1 counts that element's sites, in the structure's order.", "The values with spin–orbit coupling rest on a further run, with no atom moved and the spins started along c. All the others leave it out.", "r²SCAN binds trivalent Yb too weakly, by about 0.6 eV for each Yb atom beyond its usual error, and divalent YbCl₂ by 0.4, in our tests against measurement. It also puts Yb's filled 4f levels too high, which narrows the gap of a compound of divalent Yb or closes it.", "r²SCAN can give a metal moments that are too large, or that the real one lacks, and can choose the wrong order."], "caution": "Some of these results are doubtful; see the notes after them.", "values": {"magnetic_order": "ferromagnetic", "kind_of_order_is_decided_in_this_method": false, "net_moment_μB_per_formula_unit": 0.64, "magnetisation_T": 0.041, "site_moments_μB": {"Pb": -0.04, "Yb1": 0.42, "Yb2": 0.4}, "spin_polarisation_at_fermi_level_percent": -66, "with_spin_orbit": {"sizes_of_spin_moments_μB": {"Yb": 0.32}, "net_spin_moment_μB_per_formula_unit": 0.53}, "without_it_on_the_same_k_points": {"sizes_of_spin_moments_μB": {"Yb": 0.41}, "net_spin_moment_μB_per_formula_unit": 0.64}, "list_of_orders": [{"order": "spins opposed in all of the Yb1–Yb1 pairs at 3.64 Å, half of the Yb1–Yb2 pairs at 3.81 Å and half at 9.53 Å", "energy_meV_per_magnetic_atom": -0.1}, {"order": "parallel spins", "energy_meV_per_magnetic_atom": 0}, {"order": "spins opposed in all of the Yb1–Yb1 pairs at 3.64 Å, all of the Yb1–Yb2 pairs at 3.81 Å and all at 9.53 Å", "energy_meV_per_magnetic_atom": 0.2}]}, "structure": {"cell": {"a": 5.412, "b": 5.481, "c": 12.782, "alpha": 93.61, "beta": 102.46, "gamma": 88.29}, "sites": [["Pb", "2i", 0.2946, 0.312, 0.43], ["Yb", "2i", 0.0625, 0.7867, 0.1067], ["Yb", "2i", 0.428, 0.7152, 0.8676], ["Al", "2i", 0.2674, 0.281, 0.6976], ["F", "2i", 0.0092, 0.3098, 0.5878], ["F", "2i", 0.0812, 0.4642, 0.7843], ["F", "2i", 0.2344, 0.1447, 0.1713], ["F", "2i", 0.2497, 0.4659, 1.0004], ["F", "2i", 0.177, 0.0252, 0.7638], ["F", "2i", 0.2426, 0.9555, 0.9786], ["F", "2i", 0.3872, 0.5808, 0.6814], ["F", "2i", 0.4684, 0.6933, 0.1808], ["F", "2i", 0.4438, 0.1111, 0.6173]], "relaxed_in": "r²SCAN", "starting_structure": "a guess, made by putting other elements into another crystal's structure, and relaxing or resizing it with learned potentials"}, "ground_state": {"method": "r²SCAN", "program": "dft", "energy_above_hull_meV_per_atom": 48}, "notes_on_the_results": {"notes": ["By their coarse meshes of k-points, the list's energies can be several meV off.", "The polarisation is averaged over about 0.1 eV, and is negative since it favours the minority spin.", "The crystal's relaxation moved far from the starting structure.", "The magnetic order is undecided, since the lowest states are too close to rank with confidence. One of them has opposed spins and no net moment, and the values are for another.", "This is the lowest state found from 36 collinear starts. The list's distances and energies, per Yb, are from rougher runs with fewer k-points, on the structure relaxed from parallel spins. With the full k-points, and relaxed only where that promised a gain, the best other state (spins opposed in all of the Yb1–Yb1 pairs at 3.64 Å, all of Yb1–Yb2 at 3.81 Å and all at 9.53 Å) lies 0.2 meV per Yb higher. The list leaves out further states, from +0.2 up.", "The ground state's Fermi level lies less than 0.1 eV below a gap of about 0.9 eV, with 2 holes between them for every 26 atoms. The minority spin has a gap of 0.98 eV, with the Fermi level within 0.05 eV of its lower edge.", "With an open 4f shell on Yb, the crystal may really have a gap: in our tests r²SCAN left none in NaYbS₂, to which HSE06 gave 2.2 eV."]}}